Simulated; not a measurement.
{"formula": "RbNaZrCl6", "space_group": "P-31c", "property": "refractive index and optical absorption", "method": {"name": "r²SCAN+rVV10 by independent particles, moved to HSE06's gap, without excitons, local fields, phonons or spin–orbit coupling", "program": "dft", "known_error": "In our tests on 54 crystals with direct gaps over 1.2 eV, it missed the refractive index measured below the gap by 3% on average, while Abbe numbers were about a quarter too high, and absorption near the edge was often only half the measured."}, "notes": ["The onsets rest on HSE06's gap, which is too narrow in such halides, and leave out excitons, which lower a real edge and so take back part of that error. In our tests on five, that gap lay from 1.5 eV under the measured edge of absorption to 0.3 above it.", "The remaining notes are on the crystal's structure and ground state.", "The gap of a halide in r²SCAN+rVV10 is typically 25 to 35% too narrow, by our tests."], "structure": {"cell": {"a": 6.917, "c": 13.5}, "sites": [["Rb", "2b", 0, 0, 0], ["Na", "2c", "1/3", "2/3", 0.25], ["Zr", "2d", "2/3", "1/3", 0.25], ["Cl", "12i", 0.0305, 0.3887, 0.643]], "relaxed_in": "r²SCAN+rVV10", "starting_structure": "a calculated one from the Alexandria database"}, "values": {"refractive_index_at_long_wavelengths": 1.68, "electronic_permittivity": 2.81, "refractive_index_at_589_nm": 1.71, "birefringence_at_long_wavelengths": 0.0, "birefringence_at_589_nm": 0.001, "abbe_number": 29, "onset_of_direct_absorption_at_1_per_μm_eV": 5.22, "onset_above_band_gap_eV": 0.03, "onset_of_direct_absorption_at_10_per_μm_eV": 5.31, "direct_absorption_at_589_nm_per_μm": 0, "efficiency_of_an_ideal_solar_cell_0.5_μm_thick_by_direct_absorption_percent": 0.0}, "ground_state": {"method": "r²SCAN+rVV10", "program": "dft", "energy_above_hull_meV_per_atom": 34, "magnetic_order": "none"}, "notes_on_the_results": {"notes": ["Every transition is moved up by 0.93 eV, which makes the least direct gap 5.21 eV, as in HSE06. The band gap in HSE06 is 5.19 eV, and without phonons nothing is absorbed between the two.", "The transition across r²SCAN+rVV10's least direct gap, at Γ, is weak: its Kane energy 2|p|²/m is 0.03 eV, as a mean over polarisations (0.05 across c and 0.00 along c). That is summed over the 2 transitions within about 0.03 eV of the lowest. The first transition at that point whose mean Kane energy is 1 eV or more lies 0.18 eV higher. But absorption is strong just above that gap, so the transition across the least direct gap doesn't describe the edge.", "Up to 12 eV, the mean ε₂, smoothed by 0.1 eV, has 5 peaks, of which the lowest in energy and the most prominent are 6.8 at 5.8 eV, 4.1 at 8.0 eV, 4.5 at 9.0 eV and 2.5 at 10.5 eV."]}, "run_times": {"this_property": ["HSE06 single point with band energies (18 atoms, 12 k-points, bands at 3 k-points): 38 s on 16 vCPUs (Intel Xeon).", "r²SCAN+rVV10 single point with independent-particle optics (18 atoms, 32 k-points, 180 bands, k·p interpolation between the k-points): 63 s on 4 vCPUs (Intel Xeon).", "r²SCAN+rVV10 single point with independent-particle optics (18 atoms, 32 k-points, 1 k-point for the optics, 57 empty bands): 41 s on 4 vCPUs (Intel Xeon).", "Together these used 17 vCPU-minutes."]}}